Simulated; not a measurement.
{"formula": "ZrRhIn2", "space_group": "Cmcm", "property": "orbital make-up of the electronic states", "method": {"name": "r²SCAN, with Löwdin's projections of the states", "program": "our DFT code", "known_error": "In our tests on 61 crystals, our DFT code and VASP agreed within 0.05 eV on a centre and 1 point on a share nine times in ten, but another choice of orbitals often changes a share by 10 to 60% of itself, and typically moves a centre by 0.1 eV, or by 0.3 for an early metal's d and 0.7 for a metal's p."}, "notes": ["Our DFT code projects the states on free atoms' orbitals, made orthogonal by Löwdin's method, and our own script averages over energy, so counts and shares are approximate.", "A shell's centre is the mean energy of the middle 80% of its filled states, over all its element's atoms, and its marks are the means around their 10% and 90% points. Its count includes its share of the bonds, so a formally empty shell has one too.", "Energies are from the Fermi level, and states are counted down to −12 eV, or −17 for Zr 4d, In 5s and In 5p. A shell may have gaps between its marks, so its centre is a mean and needn't be a level. Weight in a distant band can pull a mark far out, and the centre too.", "Densities of states are of both spins, and are converged to about 5%, except beside narrow peaks and in dips. Those at the Fermi level are averaged over about 0.1 eV, so beside a steep edge they take in its tail.", "The rest of the states lies in shells that aren't named, such as most elements' outer s, or in no orbital, as between the atoms. Most metals' empty p shells aren't projected on, so their neighbours' counts and shares take in part of that weight.", "These states are calculated without spin–orbit coupling, which would split In 5p."], "structure": {"cell": {"a": 3.618, "b": 10.498, "c": 8.456}, "sites": [["Zr", "4c", 0, 0.0633, 0.25], ["Rh", "4c", 0, 0.7511, 0.25], ["In", "8f", 0, 0.3639, 0.0477]], "relaxed_in": "r²SCAN", "starting_structure": "a calculated one from the Alexandria database"}, "values": {"filled_shells": {"Zr 4d": {"electrons_per_atom": 2.9, "centre_eV": -2.26, "lower_mark_eV": -5.3, "upper_mark_eV": -0.4}, "Rh 4d": {"electrons_per_atom": 8.4, "centre_eV": -2.8, "lower_mark_eV": -4.2, "upper_mark_eV": -1.4}, "In 5s": {"electrons_per_atom": 1.1, "centre_eV": -6.21, "lower_mark_eV": -8.6, "upper_mark_eV": -2.1}, "In 5p": {"electrons_per_atom": 2.2, "centre_eV": -3.25, "lower_mark_eV": -7.1, "upper_mark_eV": -0.7}}, "states_at_the_fermi_level_per_eV_per_atom": 0.26, "mean_states_per_eV_per_atom_in_ranges_from_the_fermi_level": {"−1.5 to 0 eV": 0.57, "−0.3 to 0 eV": 0.34, "0 to 0.3 eV": 0.25, "0 to 1.5 eV": 0.67}, "shares_at_the_fermi_level_percent": {"Zr 4d": 48, "In 5p": 27, "Rh 4d": 15, "In 5s": 4, "the rest": 6}, "states_at_the_fermi_level_per_eV_per_atom_of_its_element": {"Zr 4d": 0.5, "Rh 4d": 0.16, "In 5s": 0.019, "In 5p": 0.14}}, "ground_state": {"method": "r²SCAN", "program": "our DFT code", "energy_above_hull_meV_per_atom": 76, "magnetic_order": "none"}, "notes_on_the_results": {"notes": ["Within 1.5 eV of the Fermi level the density of states, per eV and atom and averaged over about 0.1 eV, is highest (0.92) at +1.15 eV. Within 1.5 eV of the Fermi level it is lowest (0.24) at +0.10 eV."]}, "run_times": {"this_property": ["Our DFT code, r²SCAN single point with density of states (8 atoms, 500 k-points, 2,888-point k-mesh for the density of states): 28 s on 16 vCPUs (Intel Xeon)."]}}